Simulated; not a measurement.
{"formula": "Sc3AlO6", "space_group": "R-3", "property": "core-level shift in X-ray photoemission", "of": {"line": "Sc 2p", "reference": "scandium, in space group 194"}, "method": {"name": "r²SCAN without spin–orbit coupling, with a core electron taken out of one atom in a supercell of 40 atoms, and the valence electrons relaxed (ΔSCF). Our own script subtracts the reference crystal's result", "program": "VASP 6.6.1, with our DFT code and pydefect 0.10.1 for a charged supercell's images", "known_error": "In our tests on 16 lines of oxides with a gap, 11 shifts were 0.4 to 1.5 eV above the measured ones, by 1.1 on average, and the others, which were Ti's and those of the narrow-gap Bi₂O₂Se, were up to 0.8 below them."}, "notes": ["The hole leaves the supercell charged. The screening part includes a correction of +0.68 eV for its periodic images, with the electrons' permittivity of 4.0 that our DFT code gives in r²SCAN.", "Counted from the valence band's top, as the known error's measurements of such crystals are too, a shift tells as much of that top as of the atom's charge. Counted from the Fermi level, as most spectra are, the line would lie higher by up to that top's real distance from the conduction band. The top is r²SCAN's, whose error differs between kinds of state, so a small shift between two crystals with unlike tops may be the functional's.", "A positive shift is a higher binding energy than the reference's. The initial-state part is from the level's depth in the ground state, and the screening part is positive where the hole is screened less well than in the reference. Satellites, vibrations and surfaces are left out.", "The level's depth is from the crystal's own cell, and the screening part from two runs of the supercell with the same settings, with the hole and without. There the hole's atom is a species of its own, and the others may have softer PAW files.", "The reference was calculated at its measured structure.", "The remaining notes are on the crystal's structure and ground state.", "The gap in r²SCAN is typically 20 to 30% too narrow, by our tests."], "structure": {"cell": {"a": 8.681, "c": 10.098}, "sites": [["Sc", "18f", 0.0423, 0.2679, 0.205], ["Al", "3a", 0, 0, 0], ["Al", "3b", 0, 0, 0.5], ["O", "18f", 0.0269, 0.1846, 0.8843], ["O", "18f", 0.0263, 0.202, 0.4011]], "relaxed_in": "r²SCAN", "starting_structure": "a calculated one from the Alexandria database"}, "values": {"binding_energy_from_the_valence_band_top_eV": 398.35, "binding_energy_shift_eV": 0.05, "initial_state_part_eV": -2.7, "screening_part_eV": 2.75, "counted_from": "the valence band's top", "reference_counted_from": "the Fermi level"}, "ground_state": {"method": "r²SCAN", "program": "our DFT code", "energy_above_hull_meV_per_atom": 0, "magnetic_order": "none"}, "run_times": {"this_property": ["Our DFT code, r²SCAN DFPT permittivity and Born charges with their ground state (20 atoms, 54 k-points, 54-point k-mesh for the density and further k-points of its own for the field's response): 7 s on 16 vCPUs (AMD EPYC).", "pydefect, image-charge correction: 1 s on 4 vCPUs (Intel Xeon).", "Its runs, timed or not, include those on its reference."]}}